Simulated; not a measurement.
{"formula": "BaSrSiSe4", "space_group": "P2_1/m", "property": "refractive index and optical absorption", "method": {"name": "r²SCAN+rVV10 by independent particles, moved to HSE06's gap, without excitons, local fields, phonons or spin–orbit coupling", "program": "dft", "known_error": "In our tests on 54 crystals with direct gaps over 1.2 eV, it missed the refractive index measured below the gap by 3% on average, while Abbe numbers were about a quarter too high, and absorption near the edge was often only half the measured."}, "notes": ["The onsets share the error of HSE06's gap. In our tests on 150 semiconductors to which it gave 1 to 4 eV, HSE06 missed the measured gap by 0.3 eV on average, and was up to about 1 eV too narrow in ionic ones.", "Coordinates of k are in the reciprocal axes of the conventional cell.", "The remaining notes are on the crystal's structure and ground state.", "The gap in r²SCAN+rVV10 is typically 20 to 30% too narrow, by our tests."], "structure": {"cell": {"a": 6.903, "b": 6.992, "c": 8.829, "beta": 108.43}, "sites": [["Ba", "2e", 0.2241, 0.25, 0.4274], ["Sr", "2e", 0.2742, 0.25, 0.9484], ["Si", "2e", 0.7114, 0.25, 0.8029], ["Se", "2e", 0.8896, 0.25, 0.0659], ["Se", "2e", 0.9048, 0.25, 0.6362], ["Se", "4f", 0.5025, 0.0041, 0.2525]], "relaxed_in": "r²SCAN+rVV10", "starting_structure": "a calculated one from the Alexandria database"}, "values": {"refractive_index_at_long_wavelengths": 2.3, "electronic_permittivity": 5.29, "refractive_index_at_589_nm": 2.41, "refractive_index_at_589_nm_by_polarisation": {"nearly perpendicular to the bc plane": 2.39, "along b": 2.4, "at 7° from c": 2.44}, "birefringence_at_long_wavelengths": 0.044, "birefringence_at_589_nm": 0.05, "abbe_number": 16, "onset_of_direct_absorption_at_1_per_μm_eV": 3.43, "onset_above_band_gap_eV": 0.26, "onset_of_direct_absorption_at_10_per_μm_eV": 4.08, "direct_absorption_at_589_nm_per_μm": 0, "efficiency_of_an_ideal_solar_cell_0.5_μm_thick_by_direct_absorption_percent": 1.3}, "ground_state": {"method": "r²SCAN+rVV10", "program": "dft", "energy_above_hull_meV_per_atom": 0, "magnetic_order": "none"}, "notes_on_the_results": {"notes": ["Every transition is moved up by 0.50 eV, which makes the least direct gap 3.33 eV, as in HSE06. The band gap in HSE06 is 3.16 eV, and without phonons nothing is absorbed between the two.", "The transition across r²SCAN+rVV10's least direct gap, at the zone-boundary point k = (0.5, 0, 0), is weak: its Kane energy 2|p|²/m is 0.05 eV, as a mean over polarisations. The first transition at that point whose mean Kane energy is 1 eV or more lies 0.94 eV higher.", "Some polarisation reaches 1 per μm at 3.38 eV, and at 3.79 eV all of them do, a spread of 0.41 eV. The first polarisation lies along b and the last nearly perpendicular to the bc plane, 90° apart.", "Up to 10 eV, the mean ε₂, smoothed, has peaks of 8.9 at 6.1 eV and 9.0 at 7.1 eV.", "Sunlight (AM1.5G) offers 1.2 mA/cm² above the band gap of 3.16 eV, of which a film 500 nm thick on a mirror, with no reflection at its front, absorbs 0.5 by direct transitions. With only the radiative loss of a perfect absorber with that gap, a film's efficiency would be 1.3%."]}, "run_times": {"this_property": ["HSE06 single point with band energies (14 atoms, 24 k-points, bands at 3 k-points): 30 s on 16 vCPUs (AMD EPYC).", "r²SCAN+rVV10 single point with independent-particle optics, 2 runs (14 atoms, 48 k-points): 48 s (1 k-point for the optics, 51 empty bands) and 10 min (92 empty bands) on 4 vCPUs (AMD EPYC).", "Together these used 53 vCPU-minutes."]}}